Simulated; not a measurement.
{"formula": "Ga2GeSe", "space_group": "I-42d", "property": "piezoelectric response", "method": {"name": "r²SCAN, from the Berry phases and stresses of strained cells, the Born charges and the vibrations at Γ, at 0 K", "program": "dft", "known_error": "In our tests of r²SCAN on three crystals like wurtzite, d₃₃ was 2 to 20% from the measured one, and a soft crystal's coefficients, or those whose electrons' and atoms' parts largely cancel, can be much further off."}, "notes": ["The coefficients are the independent ones of one domain, in Voigt's notation, with x along a and y in the plane of a and b. e is for a held strain, and d for a free crystal."], "values": {"largest_longitudinal_e_C_per_m2": 0.51, "largest_longitudinal_d_pC_per_N": 5.6, "largest_shear_d_pC_per_N": 10.0, "size_of_hydrostatic_d_pC_per_N": 0.0, "largest_longitudinal_g_mV_m_per_N": 38.4, "largest_thickness_coupling_k2_percent": 1.5, "largest_shear_thickness_coupling_k2_percent": 3.2, "largest_clamped_film_e31f_C_per_m2": 0.45, "largest_harvesting_figure_GPa": 1.5, "e_C_per_m2": {"e14": 0.45, "e36": 0.42}, "d_pC_per_N": {"d14": 10.0, "d36": 8.9}, "elastic_constants_GPa": {"C11": 91.4, "C12": 45.7, "C13": 42.0, "C33": 95.6, "C44": 44.8, "C66": 47.8}}, "structure": {"cell": {"a": 5.728, "c": 11.581}, "sites": [["Ga", "8d", 0.2283, 0.25, 0.125], ["Ge", "4a", 0, 0, 0], ["Se", "4b", 0, 0, 0.5]], "relaxed_in": "r²SCAN", "starting_structure": "a calculated one from the Alexandria database"}, "ground_state": {"method": "r²SCAN", "program": "dft", "energy_above_hull_meV_per_atom": 0, "magnetic_order": "none"}, "notes_on_the_results": {"notes": ["The longitudinal e is largest in size along (x, y, z) = (0.58, 0.58, 0.58), at +0.51 C/m². Of that, +1.02 comes from the electrons with the atoms held, and −0.51 from the atoms' shifts.", "A plate's most nearly longitudinal thickness vibration has a coupling k² of up to 1.5%, with the plate's normal along (x, y, z) = (0.58, 0.58, 0.58). Along it, the static permittivity with the cell held is 15.9, and the stiffness against stretching is 121 GPa. A shear thickness vibration's k² is up to 3.2%, with the normal along the lattice's [110].", "In a film that its substrate holds in the plane, the transverse coefficient e₃₁,f, which is the charge on its faces for a stretch in the plane, is up to 0.45 C/m² in size, with the film's normal along a. The harvesting figure e₃₁,f²/ε is up to 1.5 GPa, with the normal along a, where the film's relative permittivity is 15.6.", "In size, the largest longitudinal d is 5.6 pC/N, along (x, y, z) = (0.58, 0.58, 0.58). The largest voltage coefficient g of a plate with electrodes on its faces, which is d over the free crystal's permittivity, both along its normal, is 38.4 mV m/N, along (x, y, z) = (0.58, 0.58, 0.57). The largest shear coefficient of any cut is 10.0 pC/N in size, with the field along a, and the shear in the plane normal to the field. The crystal isn't polar, so an equal pressure on all sides gives no polarisation.", "The remaining notes are on the crystal's structure and ground state.", "At its size, the gap in r²SCAN is typically 20 to 40% too narrow, by our tests, and can be under half the real one."]}, "run_times": {"this_property": ["r²SCAN DFPT Γ-point phonons, permittivity and Born charges with their ground state (8 atoms, 147 k-points, 256-point k-mesh for the field's response in a reduced basis): 8.1 min on 16 vCPUs (AMD EPYC).", "r²SCAN DFPT permittivity and Born charges with their ground state (8 atoms, 432 k-points, 2,184-point k-mesh for the field's response in a reduced basis): 10 min on 32 vCPUs (AMD EPYC).", "r²SCAN single point with Berry-phase polarisation, 3 runs (8 atoms, 8×8×8 k-mesh): 93 s to 2.2 min each on 4 vCPUs (Intel Xeon), summing to 5.8 min.", "r²SCAN single point with Berry-phase polarisation, 2 runs (8 atoms, 8×8×8 k-mesh): 60 to 64 s each on 16 vCPUs (AMD EPYC).", "Together these used 8.4 vCPU-hours."]}}